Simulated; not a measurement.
{"property": "capture of carriers at a defect's level", "host": "bixbyite Y₂O₃", "formula": "Y2O3", "space_group": "Ia-3", "defect": "N on a site of O", "symbol": "N_O", "level": "(+2/+1)", "series": ["Capture at the levels of N_O in bixbyite Y₂O₃", "Capture at the (+2/+1) level of N_O in bixbyite Y₂O₃, alone and with a neighbouring defect", "Capture at the (+2/+1) level of defects on a site of O in bixbyite Y₂O₃", "Capture at the (+2/+1) level of N on an anion's site, in several hosts"], "method": "Every value is calculated by DFT, and not measured, in our plane-wave PAW DFT code. Each is under its method's name: the screened hybrid HSE06; DD-r²SCAN, which is r²SCAN with a share of 1/ε∞ = 0.267 of unscreened exact exchange; the middle-range hybrid HISS; or plain r²SCAN, whose gap is too narrow. The cell has 160 sites, on r²SCAN's lattice, with one mean-value k-point and smooth cutoffs centred on 510 eV (HSE06 and HISS) and 540 eV (DD-r²SCAN and r²SCAN). Each charge's start came from a search of many sites, shapes and spins in r²SCAN and HSE06, on an earlier build. HSE06 relaxed those starts. To find two states that a downhill path joins, one charge's structure is then given the other charge and relaxed. Each method relaxed both states at those spins, and followed each along the line through the minima, with closed shells kept unpolarised. Lower electronic states were searched for at both minima's structures, and not at the other points. The points take a looser SCF tolerance than the default, which moved a test's energy by under 0.2 meV. Where the carrier leaves its orbital on the defect, the difference of the two curves is extended as a straight line. Levels have Kumagai and Oba's correction (Phys. Rev. B 89, 195205), and count from that method's own band edges. The ions beyond the cell are added, as a second vibration that a point charge displaces, to the relaxation energies, Huang–Rhys factors, light, barriers and cross-sections. Cross-sections follow Alkauskas, Yan and Van de Walle (Phys. Rev. B 90, 075202), on each method's anharmonic curves. All take HSE06's electron–phonon coupling with the bands within 26 meV of the edge, uncorrected for the cell's charge, and a point charge's Sommerfeld factor at HSE06's harmonic mean mass. That analysis is by our own code. There is no spin–orbit coupling, dispersion term, vibrational entropy or narrowing of the gap by vibrations.", "lab_check": {"result": "This kind missed most of the marks that were set before it was compared with measurements. Only its levels passed. The figures are HSE06's, mostly for Si, Ge and GaN, and no gate oxide or silicon nitride was checked.", "levels": "Passed in HSE06 and DD-r²SCAN, and missed in the other two. 55 of 57 were found, and missed by 0.13 eV on average (10% of the gap), and by up to 0.67. DD-r²SCAN's missed by 0.13, HISS's by 0.18 and r²SCAN's by 0.28. Differences within a host missed by 0.14 eV, which is 90% of their mean size, though those over 0.2 eV had the right sign in 93% of pairs. The only three in oxides (Ga₂O₃ and ZnO) were all about 0.4 eV too shallow (34 to 71% of their depth). HSE06's gaps of GaN and AlN are 8% too narrow, and the other hybrids' 5 to 16% too wide. Oxides' gaps may be further off.", "relaxation_energies": "Missed. 20 were too large by 0.17 eV on average (53% of the measured mean), as an offset and not a factor, and the other hybrids' were larger still. In GaN about 0.07 eV of that comes from how the measured ones are defined. Changes within a host were good to 28%, and those over 0.1 eV had the right sign in 96% of pairs. Ten phonon energies were 37% too low, largely as they leave out the ions beyond the cell.", "light": "Missed. All 16 energies were too low, by 0.45 eV on average (17%; DD-r²SCAN's missed by 12% and HISS's by 11%) and by up to 1.3 in ZnO, though changes over 0.2 eV within a host all had the right sign. Ten widths in GaN were within 11% on average, but their order was unreliable.", "cross_sections": "Missed badly. 30 of 44 got a value. The 16 that release under three times their relaxation energy were off by a median factor of 10, and by up to 10⁵. The other 14 were off by a median factor of about 6,000, and by up to 10¹⁰ or more, nearly all too low, as were all 7 at attractive centres.", "barriers": "Missed. The cross-sections' own had a value for only 11, which missed by 0.02 eV on average, or as much as their size. Of the 16 classical barriers on the curves, 8 were under 0.1 eV, and the rest were 0.12 to 2.3 eV. So a high barrier or a small cross-section here doesn't show that the real capture is slow."}, "known_error": "A random sample, of 69 levels of 25 defects, was repeated in HSE06 in a cell about twice as large, at one k-point. In gaps over 2 eV the levels moved by 0.3% of the gap on average, the relaxation energies by 1.5% of their mean and the barriers by 5% of theirs. In narrower gaps those were 1.3%, 7% and 27%, the last mostly in a few cases. Cross-sections typically moved under twofold, but at worst by over 10⁵ (in Ge). By the later, fuller set of those repeats, about one in nine distances between the minima, and one in seven Huang–Rhys factors, moved by 10% or more. Searching 26 crossings in all coordinates changed their barriers by about 20% of their mean, and lowered 5 by over 0.1 eV. In a small cell, VASP's HSE06 repeated 172 sums of the two relaxation energies to 0.3% of their mean in the wider gaps, and to 0.5% in the narrower. In one more it ended in another electronic state, and was 55% higher. A barrier that rests on an extended curve is rough. Searching 61 defects again, with three times the random moves, found a lower state at 7 of their 183 stable charges (4%).", "definitions": "Q is the mass-weighted distance along the straight line from the higher charge's minimum (x = 0) to the lower's (x = 1). A charge's relaxation energy is its energy at the other's structure above its own minimum. Its phonon energy is from the cell's curvature along Q about that minimum, and its Huang–Rhys factor counts the phonons in its relaxation. A barrier on the curves is the least classical energy at which the two states meet, with the carrier at its band's edge. Tunnelling or a crossing off the line can make a real activation energy far lower, and a repulsive centre's field adds to it. Marcus's is (released − λ)²/4λ, for the mean relaxation energy λ, where the two are within twofold. A capture is inverted if it releases more than the final charge's relaxation energy. Light's energies are vertical ones, between the level and that band's edge. They're given where they lie in the gap and both charges keep the carrier on the defect, and don't show that it glows. A width is at half height, for a Gaussian. It takes one vibration along the line for all those in the cell, and so is narrower than they would give wherever soft and stiff ones both take part. A cross-section is for direct capture by many phonons alone, into one final structure, and is the coefficient over √(3kT/m), with the density-of-states mass. It leaves out capture through excited or hydrogen-like states, other vibrations, Auger capture and light, so a real one can be far larger. The carrier is taken to be in its band, though many oxides trap holes by themselves. A host's atom between the sites, with an empty site beside it, has sometimes just swung aside by about 1 Å, with its bonds whole. A small v is a vacancy.", "notes_with_values_in_HSE06_unless_they_name_another_method": ["In this host HSE06 traps a hole with no defect, about 0.13 eV from its band's edge. So a defect binds one only by as much as its level is deeper than that.", "Some of these results are doubtful; see the notes after them."], "band_gap_eV": {"HSE06": 5.66, "DD-r²SCAN": 6.82, "HISS": 6.42, "r²SCAN": 4.67}, "level_above_valence_band_eV": {"HSE06": 2.06, "DD-r²SCAN": 2.79, "HISS": 2.66, "r²SCAN": 1.23}, "distance_between_the_minima_u½Å": {"HSE06": 2.24, "DD-r²SCAN": 2.21, "HISS": 2.24, "r²SCAN": 2.12}, "longest_move_of_an_atom_Å": {"HSE06": 0.11, "DD-r²SCAN": 0.12, "HISS": 0.11, "r²SCAN": 0.12}, "part_of_each_relaxation_energy_from_ions_beyond_the_cell_eV": 0.29, "states": [{"charge": 2, "net_spin_μB": 1, "structure_in_HSE06": "Of the host's other atoms, these have drawn apart: Y–O from 2.33 to 3.36 Å.", "relaxation_energy_eV": {"HSE06": 1.34, "DD-r²SCAN": 1.39, "HISS": 1.42, "r²SCAN": 1.21}, "phonon_energy_meV": {"HSE06": 45, "DD-r²SCAN": 47, "HISS": 46, "r²SCAN": 46}, "Huang_Rhys_factor": {"HSE06": 27.0, "DD-r²SCAN": 27.0, "HISS": 28.0, "r²SCAN": 24.0}}, {"charge": 1, "net_spin_μB": 0, "structure_in_HSE06": "One N lies 0.84 Å from a 4-fold site of O, with 1 O at 1.56 Å and 3 Y at 2.23 to 2.42 Å. Of the host's other atoms, these have drawn apart: Y–O from 2.33 to 3.27 Å.", "relaxation_energy_eV": {"HSE06": 1.29, "DD-r²SCAN": 1.33, "HISS": 1.35, "r²SCAN": 1.21}, "phonon_energy_meV": {"HSE06": 39, "DD-r²SCAN": 41, "HISS": 41, "r²SCAN": 40}, "Huang_Rhys_factor": {"HSE06": 29.0, "DD-r²SCAN": 29.0, "HISS": 30.0, "r²SCAN": 27.0}}], "electron_capture": {"reaction": "N_O(+2) + e⁻ → N_O(+1)", "centre": "attractive", "energy_released_eV": {"HSE06": 3.6, "DD-r²SCAN": 4.02, "HISS": 3.76, "r²SCAN": 3.44}, "Marcus's_barrier_eV": {"HSE06": 0.99, "DD-r²SCAN": 1.31, "HISS": 1.02, "r²SCAN": 1.02}, "emitted_light_eV": {"HSE06": 2.31, "DD-r²SCAN": 2.7, "HISS": 2.41, "r²SCAN": 2.23}, "its_width_at_0_K_eV": {"HSE06": 0.58, "DD-r²SCAN": 0.6, "HISS": 0.6, "r²SCAN": 0.57}, "absorbed_light_that_frees_the_carrier_eV": {"HSE06": 4.93, "DD-r²SCAN": 5.41, "HISS": 5.17, "r²SCAN": 4.65}, "doubts_on_the_cross_section": "An attractive centre often captures much faster through its hydrogen-like states.", "direct_multiphonon_cross_section_at_300_K_cm²": {"HSE06": "under 1e-24", "DD-r²SCAN": "under 1e-24", "HISS": "under 1e-24", "r²SCAN": "under 1e-24"}, "in_HSE06": {"coupling_eV_per_u½Å": 0.0068, "coupling_taken_at": "N_O(+1)", "Sommerfeld_factor_at_300_K": 18.0}}, "hole_capture": {"reaction": "N_O(+1) + h⁺ → N_O(+2)", "centre": "repulsive", "energy_released_eV": {"HSE06": 2.06, "DD-r²SCAN": 2.79, "HISS": 2.66, "r²SCAN": 1.23}, "barrier_on_the_curves_eV": {"r²SCAN": 0.0}, "Marcus's_barrier_eV": {"HSE06": 0.11, "DD-r²SCAN": 0.38, "HISS": 0.3, "r²SCAN": 0.0}, "emitted_light_eV": {"HSE06": 0.72, "DD-r²SCAN": 1.4, "HISS": 1.25}, "its_width_at_0_K_eV": {"DD-r²SCAN": 0.6, "HISS": 0.61}, "absorbed_light_that_frees_the_carrier_eV": {"HSE06": 3.35, "DD-r²SCAN": 4.12, "HISS": 4.01, "r²SCAN": 2.44}, "direct_multiphonon_cross_section_at_300_K_cm²": {"HSE06": 8e-21, "DD-r²SCAN": 1.4e-23, "HISS": 1e-22, "r²SCAN": 9.6e-20}, "its_range_among_the_hybrids_in_decades": 2.8, "in_HSE06": {"coupling_eV_per_u½Å": 0.0044, "coupling_taken_at": "N_O(+2)", "Sommerfeld_factor_at_300_K": 0.00023, "coefficient_at_300_K_cm³_per_s": 5.5e-14, "cross_section_cm²": {"150 K": 3.3e-22, "450 K": 4.4e-20}, "its_activation_energy_near_300_K_eV": 0.11}}, "agreement_between_methods": {"the_level_lies": {"in the gap's lower half": "HSE06, DD-r²SCAN, HISS and r²SCAN"}, "the_lower_barrier_on_the_curves_is": {"the hole's": "HSE06, DD-r²SCAN, HISS and r²SCAN"}, "the_electron's_capture_is": {"inverted": "HSE06, DD-r²SCAN, HISS and r²SCAN"}, "the_hole's_capture_is": {"inverted": "HSE06, DD-r²SCAN, HISS and r²SCAN"}, "range_of_λ_among_the_hybrids_as_percent_of_its_mean": 5}, "atoms_in_HSE06": {"orbital_that_takes_the_carrier": "By Löwdin's projections at x = 0.5 and one k-point, which can make like atoms differ, it has 60% on N1 (mostly p) and 18% on O1 (mostly p), and 0% on the half of the atoms that is furthest from the defect.", "bonds_and_near_distances_that_change_most_Å_from_+2_to_+1": ["O1–N1 1.370 → 1.562", "Y3–N1 2.578 → 2.425", "Y2–N1 2.553 → 2.404", "Y4–O1 2.564 → 2.425", "Y5–O1 2.577 → 2.445", "Y3–O2 2.196 → 2.291"], "columns": "atom | place at x = 0, in Å from the defect's middle | move to x = 1, in Å | moments at x = 0 and 1, in μB | Bader charges likewise", "nearest_atoms": ["N1 | 0.00 0.00 0.00 | -0.07 -0.07 0.01 | 0.60 0.00 | -0.65 -1.13", "O1 | 0.92 1.02 -0.04 | 0.05 0.08 0.03 | 0.25 0.00 | -0.90 -1.06", "Y1 | 0.44 0.49 -2.20 | -0.01 -0.01 0.10 | 0.02 0.00 | 2.15 2.15", "Y2 | 0.50 -2.19 1.21 | 0.01 0.08 -0.06 | 0.04 0.00 | 2.23 2.22", "Y3 | -2.26 0.21 1.22 | 0.08 0.02 -0.06 | 0.04 0.00 | 2.23 2.22", "Y4 | 0.36 3.20 1.19 | -0.01 -0.07 -0.04 | 0.01 0.00 | 2.24 2.24", "Y5 | 3.16 0.77 1.21 | -0.07 0.00 -0.04 | 0.01 0.00 | 2.24 2.24", "O2 | -3.83 -0.65 2.49 | 0.01 -0.01 0.00 | 0.01 0.00 | -1.48 -1.49"]}, "curves_in_HSE06": {"columns": "x | Q in u½Å | the cell's energy in eV above its own minimum, of N_O(+2) | of N_O(+1). Brackets mark a point that the curve leaves out, as one charge's electrons are changing their state there or before it, and a dash one that wasn't obtained.", "points": ["-1.28 | -2.86 | 2.639 | 6.051", "-0.98 | -2.19 | 1.431 | 4.349", "-0.67 | -1.50 | 0.626 | 2.972", "-0.35 | -0.78 | 0.159 | 1.870", "0.00 | 0.00 | 0.000 | 0.993", "0.25 | 0.56 | 0.073 | 0.547", "0.50 | 1.12 | 0.281 | 0.239", "0.75 | 1.68 | 0.610 | 0.059", "1.00 | 2.24 | 1.046 | 0.000", "1.38 | 3.10 | 1.894 | 0.136", "2.24 | 5.03 | – | 1.400", "2.70 | 6.04 | – | 2.599"]}, "host_crystal": {"primitive_cell_Å": ["5.3045 5.3045 5.3045", "5.3045 -5.3045 -5.3045", "-5.3045 5.3045 -5.3045"], "supercell_matrix": [[-1, 1, 0], [0, -1, 1], [1, 2, 1]], "nearest_image_Å": 15, "means_over_directions_in_r²SCAN": {"optical_permittivity": 3.75, "static_permittivity": 12.8, "mean_longitudinal_optical_phonon_meV": 74}, "masses_of_one_band_and_valley_in_HSE06": {"electron": {"density_of_states": 0.52, "harmonic_mean": 0.52}, "hole": {"density_of_states": 2.9, "harmonic_mean": 2.5}}}, "notes_on_the_results": {"notes_with_values_in_HSE06_unless_they_name_another_method": ["N_O(+1) is never the lowest charge (a negative U), by at least 0.29 eV: +2 and 0 are equal at 1.78 eV from the valence band's edge.", "In the search for starts N_O(+1) had another spin within 0.1 eV, so its spin is undecided."]}, "run_times": ["HSE06 relaxation and search for lower electronic states in our DFT code, 3 runs (160 atoms): 28 to 38 s each on one H100.", "HSE06 in our DFT code: both charges' relaxations, the points of both curves, and the searches for lower electronic states (160 atoms): 247 s on one H100.", "HSE06 relaxation of the perfect supercell, and band edges in the primitive cell, in our DFT code (160 atoms): 20 s on one H200.", "HSE06 electron–phonon couplings with the band edges in our DFT code (160 atoms): 300 s on one H100.", "DD-r²SCAN in our DFT code: both charges' relaxations, the points of both curves, and the searches for lower electronic states (160 atoms): 367 s on one H100.", "DD-r²SCAN relaxation of the perfect supercell, and band edges in the primitive cell, in our DFT code (160 atoms): 20 s on one H200.", "HISS in our DFT code: both charges' relaxations, the points of both curves, and the searches for lower electronic states (160 atoms): 350 s on one H100.", "HISS relaxation of the perfect supercell, and band edges in the primitive cell, in our DFT code (160 atoms): 37 s on one H200.", "r²SCAN in our DFT code: both charges' relaxations, the points of both curves, and the searches for lower electronic states (160 atoms): 1,253 s on 32 vCPUs (AMD EPYC 9755).", "r²SCAN relaxation of the perfect supercell, and band edges in the primitive cell, in our DFT code (160 atoms): 18 s on 32 vCPUs (AMD EPYC)."]}